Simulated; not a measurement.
{"formula": "C10H10Br2CdN2", "space_group": "Pnnm", "property": "band gap under pressure", "method": {"name": "r²SCAN+rVV10, from cells of slightly less and more volume with the shape and atoms relaxed, at 0 K", "program": "dft", "known_error": "In our tests of r²SCAN on nine mostly stiff crystals without moments, the gap's dE/d ln V was on average 1.0 eV from the measured one and its dE/dP 7 meV per GPa, though a soft crystal's error per GPa can be many times that."}, "notes": ["Its molecules, chains or layers are only weakly bound to one another, so the modulus, and any slope per GPa, is rough.", "The remaining notes are on the crystal's structure and ground state.", "The gap in r²SCAN+rVV10 is typically 20 to 30% too narrow, by our tests."], "caution": "Some of these results are doubtful; see the notes after them.", "structure": {"cell": {"a": 8.423, "b": 18.339, "c": 3.899}, "sites": [["N", "4g", 0.1809, 0.0956, 0], ["H", "4g", -0.001, 0.1701, 0], ["H", "4g", 0.1808, 0.2789, 0], ["H", "4g", 0.3741, 0.0273, 0], ["H", "4g", 0.4272, 0.8717, 0], ["H", "4g", 0.4718, 0.2574, 0], ["Cd", "2a", 0, 0, 0], ["C", "4g", 0.1271, 0.1642, 0], ["C", "4g", 0.2278, 0.2239, 0], ["C", "4g", 0.3375, 0.0839, 0], ["C", "4g", 0.3905, 0.2117, 0], ["C", "4g", 0.4469, 0.1405, 0], ["Br", "4g", 0.3202, 0.4281, 0]], "relaxed_in": "r²SCAN+rVV10", "starting_structure": "a measured one from the Crystallography Open Database"}, "values": {"gap_slope_with_pressure_meV_per_GPa": -101, "gap_slope_with_log_volume_eV": 1.38, "least_direct_gap_slope_with_log_volume_eV": -0.19, "hydrostatic_bulk_modulus_GPa": 13.7}, "ground_state": {"method": "r²SCAN+rVV10", "program": "dft", "energy_above_hull_meV_per_atom": 186, "band_gap_eV": 3.15, "magnetic_order": "none"}, "notes_on_the_results": {"notes": ["With 2% less and more volume (steps of 0.02 in ln V), and the shape and atoms relaxed, the pressure changes by +0.29 and −0.25 GPa, which is a bulk modulus of 13.7 GPa. Each 1% of volume changes a by 0.50%, b by 0.11% and c by 0.38%.", "The r²SCAN+rVV10 gap changes by −28 meV when squeezed and by +27 meV when stretched, so dE/d ln V is 1.38 eV and dE/dP is −100.6 meV per GPa.", "The least direct gap changes by +3 meV when squeezed and by −4 meV when stretched, so its dE/d ln V is −0.19 eV and its dE/dP is 14.0 meV per GPa.", "Its elastic constants didn't settle whether the structure is mechanically stable, and these results are for it with its symmetry kept.", "A slope of under 1 eV in the volume is within the method's error, so even its sign is unsure."]}, "run_times": {"this_property": ["r²SCAN+rVV10 relaxation in a fixed cell, 8 runs (50 atoms, 64 k-points): from 17 s (2 steps) to 40 s (6 steps) on 16 vCPUs (AMD EPYC), summing to 3.6 min.", "r²SCAN+rVV10 single point with band energies, 3 runs (50 atoms, 16 k-points, bands at 39 k-points): 12 to 13 s each on 16 vCPUs (AMD EPYC), summing to 37 s.", "Together these used 67 vCPU-minutes."]}}